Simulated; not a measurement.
{"material": "amorphous SiO₂/largely crystalline HfO₂ with an oxide layer of 75% Ac and 25% Ga", "family": "dipole layers between amorphous silica and largely crystalline hafnia", "design": {"dopant": "Ac", "codopant": "Ga", "share": 25}, "added_cations_1e14_per_cm2": {"Ac": 5.44, "Ga": 1.81}, "method": "Learned potentials made this structure. NEP89 quenched the two films, and PET-MAD relaxed them, and then, with every mass set to 25 u, melted the middle of the stack at 5000 K, held it at 3200 K for 4.5 ps, cooled it to 1400 K in 9 ps and then to 100 K, and relaxed it. r²SCAN at 500 eV (PAW, Γ point, dipole correction) then relaxed it for up to 12 steps, towards 0.12 eV/Å. Atoms tagged 0 stayed where the potentials put them, and those tagged 2 moved as one body. The undoped stacks' and crystalline oxides' values were calculated beforehand in the DFT code, with the same PAW files. A threshold shift is the vacuum step of a blank, which is the same stack with a layer of HfO₂, less this stack's.", "check_against_measurements": "This method missed its check: for six elements, differences between mean shifts were 0.32 V off, where 0.25 was allowed and predicting no change gives 0.44. That supports a large change's direction, and not its size. The other quantities are unchecked. No measured shift was compared for Ac. No measured shift was compared for Ga.", "limits": "There is no silicon channel, gate metal or fixed charge, and the layer was put at the interface by hand. The potentials have no explicit long-range electrostatics. PET-MAD's energies favour large dipoles more than r²SCAN's do, so it probably exaggerates differences between layers. The slab's free faces can set its gap. The melt's height is fixed by an assumed volume for each oxide, which the added thickness mostly repeats.", "note": "This is one small glass. Its step scatters from glass to glass by 0.6 to 1.2 V, depending on the layer, so only the mean of many is a prediction. A state's shares are as the DFT code divides it among the atoms, and another division would give other shares.", "zero_of_the_shifts": "The blank only adds HfO₂ to HfO₂, which should shift nothing, yet its vacuum step lies 0.26 ± 0.05 V from that of the stack with no layer, for an unknown cause. So the zero of these shifts is unsure by about that much, and those from the blank were mostly more negative than the measured ones.", "threshold_shift_of_all_cells_V": {"mean": -0.491, "standard_error": 0.072, "cells": 126, "mean_from_the_stack_with_no_layer": -0.238}, "r2SCAN": {"vacuum_step_hafnia_less_silica_eV": -0.743, "slab_gap_eV": 4.099, "highest_filled_state_shares": {"O": 0.95, "Si": 0.0, "Hf": 0.05, "Ac": 0.0, "Ga": 0.0}, "lowest_empty_state_shares": {"O": 0.61, "Si": 0.08, "Hf": 0.17, "Ac": 0.09, "Ga": 0.05}, "threshold_shift_V": -0.849, "largest_force_left_eV_per_angstrom": 0.098, "dopants": {"Ac": {"effective_coordination_number": 5.47, "oxygen_bond_angstrom": 2.514, "share_of_its_oxygens_on_Si": 0.53, "share_of_its_oxygens_on_Hf": 0.63}, "Ga": {"effective_coordination_number": 3.96, "oxygen_bond_angstrom": 1.837, "share_of_its_oxygens_on_Si": 0.25, "share_of_its_oxygens_on_Hf": 0.62}}, "Si_O_Si_bridges": 40, "oxygens_on_one_Si": 16, "O_O_bonds": 0}, "structure_from_the_learned_potentials": {"cell_angstrom": [10.5, 10.5, 29.0], "elements": "O O O Si O Si O Si O O O Si Si O Si O Si O O Si O O O Si Si O O O Si Si O Si O Si O Si O Si O Si O O Si O Si O O O O Si O O O O O O O O O O Si O Si O Si O O O O O Si O O O O O Hf O Hf Hf Hf Hf O O O O Hf O O Hf O O Hf O O Hf O O Hf O O O Hf O O O O Hf O Hf Hf O O O Hf O Hf O Hf O Hf O O Hf O O O O O O O O O O Hf Hf O Hf O Hf O O Hf O O O O Ac Ac Ac O Ac Ga O Ac O O O Ga O O O Ac O", "tags": "00010110010111000001011011011100011010101001101101001010110000110101000111112111221121212222221222112111212122122211121211122221211211212212211211111111111111111111", "positions_angstrom": [[5.747, 2.725, 7.449], [1.735, 3.892, 5.48], [0.318, 4.396, 7.627], [6.252, 3.022, 8.91], [6.294, 5.914, 7.309], [2.613, 2.531, 14.171], [1.477, 3.82, 10.128], [0.259, 4.372, 5.999], [9.318, 0.576, 5.218], [9.448, 4.25, 15.564], [5.131, 6.697, 5.213], [6.967, 9.346, 12.867], [0.736, 4.881, 9.106], [4.219, 1.018, 10.882], [8.843, 1.992, 5.879], [10.344, 5.91, 5.596], [7.461, 5.685, 8.411], [9.013, 8.357, 5.858], [1.593, 8.544, 7.582], [5.002, 0.341, 9.66], [6.5, 4.325, 5.258], [5.321, 9.205, 9.82], [7.269, 9.794, 14.463], [5.953, 2.95, 5.86], [1.434, 7.753, 8.982], [9.945, 5.346, 9.938], [3.918, 0.04, 8.445], [10.465, 7.9, 9.683], [9.309, 6.8, 10.33], [4.361, 7.985, 9.222], [9.634, 3.344, 5.389], [9.035, 6.769, 6.06], [1.346, 0.962, 8.251], [1.982, 4.2, 11.658], [1.34, 2.856, 15.134], [6.416, 5.857, 5.68], [2.798, 8.298, 9.815], [2.049, 9.017, 6.1], [6.274, 1.446, 9.491], [10.226, 0.905, 8.282], [4.837, 6.553, 9.876], [4.352, 7.884, 7.552], [3.193, 3.701, 6.208], [1.727, 6.16, 8.863], [4.842, 5.132, 10.692], [0.735, 9.336, 5.242], [3.407, 4.983, 11.446], [5.879, 4.924, 11.903], [9.304, 1.963, 7.448], [2.431, 8.396, 15.105], [8.743, 6.346, 7.633], [9.842, 10.011, 7.555], [1.07, 5.123, 12.549], [4.4, 3.028, 5.295], [8.064, 9.834, 11.744], [3.531, 5.275, 6.689], [5.109, 3.841, 9.726], [2.266, 2.785, 12.512], [7.236, 1.981, 5.544], [2.794, 10.474, 6.207], [9.833, 9.723, 5.955], [7.792, 6.409, 5.105], [9.068, 0.629, 11.426], [8.242, 1.91, 11.926], [3.943, 6.858, 6.315], [9.727, 0.798, 9.886], [7.516, 4.09, 8.728], [9.316, 7.061, 11.89], [2.828, 7.73, 5.502], [3.059, 2.506, 7.33], [2.815, 0.906, 7.56], [4.009, 8.478, 14.624], [5.924, 9.565, 16.701], [0.86, 0.285, 18.855], [6.766, 4.35, 17.274], [9.193, 2.645, 20.153], [0.516, 5.633, 23.465], [5.598, 10.31, 12.836], [5.898, 6.31, 17.365], [0.537, 2.049, 19.642], [2.268, 8.298, 22.36], [7.515, 5.634, 23.465], [3.642, 3.112, 17.673], [3.885, 0.023, 18.976], [7.517, 6.886, 21.881], [4.496, 5.375, 16.322], [9.266, 8.297, 22.363], [0.587, 7.952, 18.149], [7.514, 4.162, 22.077], [5.763, 3.046, 22.367], [0.515, 9.413, 22.077], [9.264, 4.486, 23.892], [7.517, 0.382, 23.471], [7.514, 1.636, 21.889], [9.626, 8.469, 14.865], [0.516, 0.381, 23.471], [5.77, 9.735, 23.892], [2.266, 4.484, 23.894], [2.055, 9.306, 18.417], [9.256, 8.034, 20.27], [7.518, 9.415, 22.074], [7.21, 10.446, 19.237], [7.755, 6.738, 19.847], [6.518, 3.99, 14.565], [5.761, 1.678, 23.843], [5.752, 5.758, 19.344], [2.264, 6.926, 23.832], [10.079, 2.437, 16.299], [5.766, 6.929, 23.834], [4.014, 5.634, 23.463], [5.258, 3.162, 16.382], [4.012, 4.161, 22.074], [9.264, 9.733, 23.895], [9.267, 1.676, 23.843], [0.418, 6.797, 19.733], [5.796, 2.784, 20.232], [5.245, 10.186, 14.918], [2.263, 1.674, 23.845], [5.594, 9.412, 18.692], [5.763, 4.488, 23.889], [3.96, 6.696, 19.835], [8.632, 1.721, 17.526], [2.33, 9.322, 16.437], [2.264, 3.044, 22.37], [0.515, 6.886, 21.879], [4.016, 6.886, 21.879], [2.268, 9.732, 23.89], [2.253, 5.735, 19.218], [9.268, 6.927, 23.837], [9.324, 5.649, 19.345], [2.356, 8.164, 20.167], [0.515, 1.634, 21.888], [2.341, 2.738, 20.166], [0.629, 3.046, 17.867], [9.264, 3.046, 22.368], [4.155, 2.056, 19.354], [4.013, 1.635, 21.887], [5.768, 8.298, 22.36], [7.107, 6.498, 15.663], [4.018, 0.381, 23.47], [4.02, 9.414, 22.076], [7.235, 7.748, 18.175], [7.442, 1.884, 19.269], [0.516, 4.161, 22.077], [6.558, 7.811, 12.861], [7.732, 6.599, 9.77], [1.595, 9.103, 13.836], [2.396, 0.053, 11.938], [8.483, 9.548, 16.717], [6.095, 2.414, 12.717], [5.602, 1.595, 15.147], [5.23, 6.2, 13.868], [7.719, 4.73, 15.724], [5.787, 1.858, 17.926], [2.168, 4.861, 16.859], [3.128, 0.979, 14.042], [4.306, 7.681, 18.088], [1.908, 6.863, 15.238], [10.4, 9.926, 14.096], [5.641, 8.167, 20.29], [10.036, 0.636, 15.421], [3.784, 3.528, 14.673], [10.136, 6.354, 13.884], [10.4, 0.256, 12.389]]}, "structure_after_r2SCAN": {"cell_angstrom": [10.5, 10.5, 29.0], "elements": "O O O Si O Si O Si O O O Si Si O Si O Si O O Si O O O Si Si O O O Si Si O Si O Si O Si O Si O Si O O Si O Si O O O O Si O O O O O O O O O O Si O Si O Si O O O O O Si O O O O O Hf O Hf Hf Hf Hf O O O O Hf O O Hf O O Hf O O Hf O O Hf O O O Hf O O O O Hf O Hf Hf O O O Hf O Hf O Hf O Hf O O Hf O O O O O O O O O O Hf Hf O Hf O Hf O O Hf O O O O Ac Ac Ac O Ac Ga O Ac O O O Ga O O O Ac O", "tags": "00010110010111000001011011011100011010101001101101001010110000110101000111112111221121212222221222112111212122122211121211122221211211212212211211111111111111111111", "positions_angstrom": [[5.747, 2.725, 7.449], [1.735, 3.892, 5.48], [0.318, 4.396, 7.627], [6.259, 3.022, 8.903], [6.294, 5.914, 7.309], [2.669, 2.537, 14.037], [1.472, 3.817, 10.069], [0.259, 4.372, 5.999], [9.318, 0.576, 5.218], [9.466, 4.373, 15.339], [5.131, 6.697, 5.213], [6.918, 9.424, 12.641], [0.724, 4.898, 9.101], [4.201, 1.158, 10.765], [8.843, 1.992, 5.879], [10.344, 5.91, 5.596], [7.461, 5.685, 8.411], [9.013, 8.357, 5.858], [1.593, 8.544, 7.582], [5.017, 0.376, 9.643], [6.5, 4.325, 5.258], [5.319, 9.234, 9.803], [7.23, 9.856, 14.221], [5.953, 2.95, 5.86], [1.434, 7.749, 8.975], [9.935, 5.385, 9.917], [3.918, 0.04, 8.445], [10.454, 7.918, 9.62], [9.29, 6.843, 10.295], [4.357, 8.018, 9.213], [9.634, 3.344, 5.389], [9.035, 6.769, 6.06], [1.346, 0.962, 8.251], [1.991, 4.193, 11.594], [1.394, 2.871, 14.974], [6.416, 5.857, 5.68], [2.79, 8.316, 9.806], [2.049, 9.017, 6.1], [6.322, 1.447, 9.463], [10.226, 0.905, 8.282], [4.812, 6.571, 9.815], [4.352, 7.884, 7.552], [3.193, 3.701, 6.208], [1.729, 6.165, 8.84], [4.828, 5.139, 10.601], [0.735, 9.336, 5.242], [3.414, 4.986, 11.38], [5.923, 4.96, 11.748], [9.304, 1.963, 7.448], [2.467, 8.489, 14.867], [8.743, 6.346, 7.633], [9.842, 10.011, 7.555], [1.077, 5.117, 12.47], [4.4, 3.028, 5.295], [8.028, 9.942, 11.542], [3.531, 5.275, 6.689], [5.072, 3.843, 9.64], [2.288, 2.762, 12.394], [7.236, 1.981, 5.544], [2.794, 10.474, 6.207], [9.833, 9.723, 5.955], [7.792, 6.409, 5.105], [9.066, 0.709, 11.35], [8.31, 2.03, 11.823], [3.943, 6.858, 6.315], [9.748, 0.848, 9.836], [7.516, 4.09, 8.728], [9.29, 7.181, 11.827], [2.828, 7.73, 5.502], [3.059, 2.506, 7.33], [2.815, 0.906, 7.56], [4.008, 8.56, 14.311], [5.856, 9.688, 16.439], [0.831, 0.42, 18.556], [6.794, 4.48, 17.107], [9.215, 2.808, 19.874], [0.535, 5.813, 23.154], [5.563, 10.408, 12.594], [5.92, 6.453, 17.114], [0.547, 2.188, 19.346], [2.286, 8.478, 22.05], [7.534, 5.814, 23.154], [3.681, 3.253, 17.432], [3.86, 0.181, 18.714], [7.536, 7.066, 21.571], [4.533, 5.502, 16.08], [9.284, 8.477, 22.053], [0.632, 8.092, 17.843], [7.533, 4.342, 21.767], [5.782, 3.226, 22.057], [0.534, 9.592, 21.767], [9.283, 4.666, 23.582], [7.536, 0.561, 23.16], [7.532, 1.815, 21.579], [9.644, 8.57, 14.768], [0.535, 0.56, 23.161], [5.789, 9.914, 23.582], [2.284, 4.664, 23.584], [2.07, 9.474, 18.131], [9.284, 8.201, 19.968], [7.537, 9.595, 21.763], [7.219, 10.602, 18.967], [7.793, 6.904, 19.547], [6.53, 4.072, 14.423], [5.779, 1.858, 23.533], [5.77, 5.93, 19.097], [2.283, 7.106, 23.522], [10.086, 2.557, 16.04], [5.784, 7.109, 23.524], [4.033, 5.814, 23.153], [5.309, 3.271, 16.138], [4.031, 4.34, 21.764], [9.282, 9.912, 23.585], [9.286, 1.856, 23.533], [0.456, 6.957, 19.427], [5.805, 2.961, 19.946], [5.188, 10.306, 14.66], [2.282, 1.854, 23.535], [5.577, 9.598, 18.412], [5.782, 4.668, 23.579], [3.975, 6.857, 19.539], [8.627, 1.883, 17.269], [2.405, 9.456, 16.168], [2.282, 3.223, 22.059], [0.534, 7.065, 21.569], [4.035, 7.066, 21.569], [2.287, 9.912, 23.58], [2.265, 5.886, 18.971], [9.287, 7.107, 23.526], [9.357, 5.821, 19.036], [2.365, 8.341, 19.876], [0.534, 1.814, 21.577], [2.343, 2.882, 19.886], [0.63, 3.18, 17.604], [9.282, 3.226, 22.058], [4.161, 2.204, 19.088], [4.031, 1.815, 21.577], [5.787, 8.478, 22.05], [7.136, 6.603, 15.427], [4.037, 0.561, 23.16], [4.039, 9.594, 21.766], [7.242, 7.906, 17.902], [7.451, 2.044, 18.995], [0.534, 4.34, 21.767], [6.474, 7.91, 12.559], [7.713, 6.62, 9.742], [1.566, 9.151, 13.634], [2.387, 0.095, 11.79], [8.449, 9.724, 16.509], [6.116, 2.5, 12.555], [5.663, 1.679, 14.949], [5.224, 6.295, 13.676], [7.739, 4.844, 15.551], [5.789, 1.952, 17.684], [2.197, 4.946, 16.596], [3.221, 0.996, 13.942], [4.33, 7.834, 17.807], [1.971, 6.958, 15.037], [10.394, 9.987, 13.953], [5.64, 8.351, 20.002], [10.029, 0.764, 15.193], [3.82, 3.581, 14.48], [10.178, 6.452, 13.811], [10.388, 0.302, 12.271]]}, "run_times": ["melt and quench of 2 cells with the learned potential PET-MAD, 64 runs (164 atoms): 3,773 to 7,438 s each on 4 vCPUs (AMD EPYC).", "r²SCAN relaxation, 128 runs (164 atoms): 340 to 8,489 s each on 16 vCPUs (AMD EPYC, Intel Xeon).", "HSE06 single point, 4 runs (164 atoms): 819 to 1,460 s each on 16 vCPUs (AMD EPYC)."]}